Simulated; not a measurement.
{"material": "Zr2Ni2In", "space_group": "P4/mbm (127)", "method": "Plane-wave PAW DFT in our DFT code, on a perfect, fully ordered crystal, which may really be disordered, or stable only at another pressure or temperature. The main method, r²SCAN, relaxed it at 0 K within its space group, and searched its primitive cell for a lower electronic or magnetic state. Its Fermi surface is in r²SCAN, PBEsol, LAK (the meta-GGA of Lebeda, Aschebrock and Kümmel), HSE06 and r²SCAN with spin–orbit coupling, all from that structure and any moments, with no further search. Spin–orbit coupling is left out unless it's named. The interpolated bands were cut into sheets at a row of energies, for a thermal mean at 295 K, and Chambers's formula was summed over the electrons' semiclassical orbits on them, without magnetic breakdown. Except in any section on phonons, the scattering isn't calculated. Every state is assumed to have either the same mean free path λ or the same relaxation time, whose size then cancels from the weak-field Hall coefficient. In r²SCAN with spin–orbit coupling the sheets are the program's coarser ones, since the run with the usual ones failed. The Hall tensors for assumed scattering in r²SCAN with spin–orbit coupling, at 295 K, and any bands' parts of them, come instead from further runs, in which our own code summed the weak-field limit of Chambers's formula over the sheets' triangles, with no orbits. Those sheets were cut at the usual accuracy, though in r²SCAN with spin–orbit coupling without the program's optional refinement.", "definitions": "The Hall tensor R is that of E = (R B) × J, and is negative for electrons. Its mean is a third of its trace. The Hall density is 1/|eR|, from that mean, and counts the carriers only for a single round pocket. ρλ is the resistivity times an equal path, and its mean is that of the mean conductivity. The Hall mobility is the size of the mean R over the mean resistivity, so in an anisotropic metal it mixes directions. It's left out where the anisotropy is extreme, or puts it above the mobility for every choice of axes. The ballistic conductance is per area of the named plane. x lies along a, y in the plane of a and b, and z at right angles to both.", "tests": "Our tests, as shares of a Hall tensor's largest component (or of 0.5e-10 m³/C, if that is more), for assumed scattering: in the main method, finer meshes and sheets moved about 4,000 metals' tensors at 0 K by a median 0.3%, about one in 100 by over 10%, and the worst by 56%. Our own sum over the triangles stands in for the orbits where the usual sheets failed, where ρλ differs over tenfold between directions, or where the tensors at 0 and 295 K lie very far apart. In PBEsol, VASP with BoltzTraP2 repeated 131 cells of up to 8 atoms within a median 2.5% for equal paths and 5% for equal times, though a tenth were over about 20% off, and the worst 73%. The finer settings moved the mean transverse magnetoresistance at 100 T nm by a median 0.3% of itself and up to 20%, where it's over 0.001%. HSE06's k-mesh is twice as coarse as the others', and neither it nor the phonons' meshes were tested.", "lab_check": "Our Hall coefficients missed their lab check, which was fixed beforehand for equal paths. In 15 nonmagnetic compounds at room temperature, two of them silicides and none an aluminide, the main method's differed from the measured ones by a median 59%, with one sign wrong, and 5 of 14 elements' signs were wrong too. For equal times the compounds' differed by 57%, with no sign wrong. With the phonons' own scattering they differed by 39%, with no sign wrong, in the 14 that gave a value. Most of the measurements are of films or were read off figures, and three doubtful ones were left out. Other studies of three of our worst misses, which we looked for only afterwards, differ from those used by up to tenfold and lie nearer to ours, so these figures may overstate our errors up to twofold.", "series": ["Crystals in P4/mbm with 2 In, 4 Ni and 4 X in the primitive cell: Hall coefficients"], "doubts": ["Some of these results are doubtful; see the notes after them."], "with_the_phonons'_scattering": "Its phonons weren't calculated, so its stability is unchecked too.", "Hall_coefficient_at_295_K_for_assumed_scattering_1e-10_m3_C": {"r²SCAN": {"equal_mean_free_paths": {"field along a": 1.2, "field along c": 8.65, "mean": 3.68}, "equal_relaxation_times": {"field along a": 3.18, "field along c": 8.98, "mean": 5.11}}, "PBEsol": {"equal_mean_free_paths": {"field along a": 0.853, "field along c": 7.84, "mean": 3.18}, "equal_relaxation_times": {"field along a": 2.84, "field along c": 7.64, "mean": 4.44}}, "LAK": {"equal_mean_free_paths": {"field along a": 1.58, "field along c": 8.7, "mean": 3.96}, "equal_relaxation_times": {"field along a": 3.51, "field along c": 9.71, "mean": 5.58}}, "HSE06": {"equal_mean_free_paths": {"field along a": 1.44, "field along c": 10.9, "mean": 4.61}, "equal_relaxation_times": {"field along a": 3.43, "field along c": 10.9, "mean": 5.92}}, "r²SCAN with spin–orbit coupling": {"equal_mean_free_paths": {"field along a": 1.18, "field along c": 9.57, "mean": 3.98}, "equal_relaxation_times": {"field along a": 3.33, "field along c": 10.0, "mean": 5.56}}}, "its_mean_for_equal_paths": {"sign": "All 5 methods with a value have it positive, though they share that assumption.", "range_across_methods_1e-10_m3_C": 1.43, "as_percent_of_their_mean_size": 37.0}, "from_that_mean": {"r²SCAN": {"sign": "as of holes", "Hall_density_1e22_per_cm3": 1.69, "Hall_density_per_atom": 0.29, "Hall_mobility_for_each_nm_of_path_cm2_V_s": 2.38}, "PBEsol": {"sign": "as of holes", "Hall_density_1e22_per_cm3": 1.96, "Hall_density_per_atom": 0.336, "Hall_mobility_for_each_nm_of_path_cm2_V_s": 2.06}, "LAK": {"sign": "as of holes", "Hall_density_1e22_per_cm3": 1.58, "Hall_density_per_atom": 0.27, "Hall_mobility_for_each_nm_of_path_cm2_V_s": 2.54}, "HSE06": {"sign": "as of holes", "Hall_density_1e22_per_cm3": 1.36, "Hall_density_per_atom": 0.232, "Hall_mobility_for_each_nm_of_path_cm2_V_s": 2.91}, "r²SCAN with spin–orbit coupling": {"sign": "as of holes", "Hall_density_1e22_per_cm3": 1.57, "Hall_density_per_atom": 0.269, "Hall_mobility_for_each_nm_of_path_cm2_V_s": 2.54}}, "by_band_in_r²SCAN_for_equal_paths": {"about": "The bands near the Fermi level, upwards in energy, but for those with next to no part. Two that a screw axis sticks together on a face of the zone count as one.", "bands": [{"percent_of_the_conductivity": 18.3, "part_of_the_mean_Hall_coefficient_1e-10_m3_C": 3.27}, {"percent_of_the_conductivity": 48.8, "part_of_the_mean_Hall_coefficient_1e-10_m3_C": 0.309}, {"percent_of_the_conductivity": 32.9, "part_of_the_mean_Hall_coefficient_1e-10_m3_C": 0.105}]}, "magnetoresistance": {"about": "The rise of the resistivity in a field, in % and to no finer than 0.001, for equal paths. It depends only on the field times the path. A mean is over fields and currents along x, y and z. These values have no lab check.", "transverse_mean": {"r²SCAN": {"100 T nm": 1.3, "1000 T nm": 31.0}, "PBEsol": {"100 T nm": 1.4, "1000 T nm": 34.0}, "LAK": {"100 T nm": 1.3, "1000 T nm": 31.0}, "HSE06": {"100 T nm": 1.2, "1000 T nm": 29.0}, "r²SCAN with spin–orbit coupling": {"100 T nm": 2.3, "1000 T nm": 47.0}}, "longitudinal_mean": {"r²SCAN": {"100 T nm": 0.81, "1000 T nm": 20.0}, "PBEsol": {"100 T nm": 0.86, "1000 T nm": 22.0}, "LAK": {"100 T nm": 0.81, "1000 T nm": 19.0}, "HSE06": {"100 T nm": 0.75, "1000 T nm": 18.0}, "r²SCAN with spin–orbit coupling": {"100 T nm": 0.76, "1000 T nm": 16.0}}, "in_r²SCAN_at_100_T_nm": {"field along x": {"current along x": 1.1, "current along y": 2.0, "current along z": 1.2}, "field along y": {"current along x": 2.0, "current along y": 1.1, "current along z": 1.2}, "field along z": {"current along x": 0.66, "current along y": 0.66, "current along z": 0.2}}}, "Fermi_surface": {"r²SCAN": {"rho_lambda_1e-16_ohm_m2": {"along a": 29.3, "along c": 7.98, "mean": 15.5}, "mean_speed_1e5_m_s": 4.08, "ballistic_conductance_1e15_S_m2": {"(001)": 0.734, "(100)": 0.326, "(110)": 0.305, "(101)": 0.68, "(111)": 0.64}}, "PBEsol": {"rho_lambda_1e-16_ohm_m2": {"along a": 27.1, "along c": 8.27, "mean": 15.4}, "mean_speed_1e5_m_s": 3.72, "ballistic_conductance_1e15_S_m2": {"(001)": 0.721, "(100)": 0.345, "(110)": 0.323, "(101)": 0.668, "(111)": 0.631}}, "LAK": {"rho_lambda_1e-16_ohm_m2": {"along a": 31.4, "along c": 7.77, "mean": 15.6}, "mean_speed_1e5_m_s": 4.23, "ballistic_conductance_1e15_S_m2": {"(001)": 0.744, "(100)": 0.309, "(110)": 0.288, "(101)": 0.687, "(111)": 0.647}}, "HSE06": {"rho_lambda_1e-16_ohm_m2": {"along a": 31.2, "along c": 7.97, "mean": 15.8}, "mean_speed_1e5_m_s": 5.01, "ballistic_conductance_1e15_S_m2": {"(001)": 0.728, "(100)": 0.307, "(110)": 0.289, "(101)": 0.673, "(111)": 0.633}}, "r²SCAN with spin–orbit coupling": {"rho_lambda_1e-16_ohm_m2": {"along a": 30.1, "along c": 7.97, "mean": 15.6}, "mean_speed_1e5_m_s": 4.04, "ballistic_conductance_1e15_S_m2": {"(001)": 0.731, "(100)": 0.317, "(110)": 0.298, "(101)": 0.677, "(111)": 0.638}}}, "at_0_K": {"Hall_coefficient_1e-10_m3_C": {"r²SCAN": {"equal_mean_free_paths": {"field along a": 1.28, "field along c": 9.21, "mean": 3.92}, "equal_relaxation_times": {"field along a": 3.08, "field along c": 8.89, "mean": 5.02}}}, "largest_change_of_a_component_with_finer_meshes_and_sheets_in_r²SCAN": {"equal_mean_free_paths": {"1e-10_m3_C": 0.018, "percent_of_the_largest_component": 0.2}, "equal_relaxation_times": {"1e-10_m3_C": 0.025, "percent_of_the_largest_component": 0.3}}}, "copper_calculated_likewise": {"Hall_coefficient_at_295_K_1e-10_m3_C": {"with_the_phonons'_scattering": {"r²SCAN": -0.399, "PBEsol": -0.389, "RPBE": -0.477}, "equal_mean_free_paths": {"r²SCAN": -0.357, "PBEsol": -0.358, "LAK": -0.35, "HSE06": -0.375}, "equal_relaxation_times": {"r²SCAN": -0.452, "PBEsol": -0.453, "LAK": -0.444, "HSE06": -0.472}}, "transverse_magnetoresistance_at_100_T_nm_percent": {"r²SCAN": 0.027, "PBEsol": 0.027, "LAK": 0.027, "HSE06": 0.028}}, "structure_in_r²SCAN": {"conventional_cell": {"lengths_A": [7.1766, 7.1766, 3.3251], "angles_deg": [90.0, 90.0, 90.0]}, "primitive_vectors_A": [[7.1766, 0.0, 0.0], [0.0, 7.1766, 0.0], [0.0, 0.0, 3.3251]], "fractional_sites": [["Zr", 0.1678, 0.6678, 0.0], ["Zr", 0.8322, 0.3322, 0.0], ["Zr", 0.3322, 0.1678, 0.0], ["Zr", 0.6678, 0.8322, 0.0], ["Ni", 0.3752, 0.8752, 0.5], ["Ni", 0.6248, 0.1248, 0.5], ["Ni", 0.1248, 0.3752, 0.5], ["Ni", 0.8752, 0.6248, 0.5], ["In", 0.0, 0.0, 0.5], ["In", 0.5, 0.5, 0.5]]}, "notes_on_the_results": {"doubts": ["In HSE06 the program warned of a possible lower state, with a gap or unpaired spins, though true metals can get that warning too. None was searched for.", "In r²SCAN its ρλ differs 3.7-fold between directions, so a polycrystal's Hall coefficient can lie far from this mean."]}, "run_times": ["r²SCAN relaxation of the crystal, with a search for lower electronic states, in our DFT code (10 atoms): 86 s on 32 vCPUs (AMD EPYC).", "r²SCAN Fermi sheets at 295 K, with their orbits in a magnetic field, in our DFT code (10 atoms): 277 s on 16 vCPUs (AMD EPYC 9755).", "r²SCAN Fermi sheets at 0 K, with their orbits in a magnetic field, in our DFT code, 2 runs (10 atoms): 17 to 78 s each on 16 vCPUs (AMD EPYC, AMD EPYC 9755).", "PBEsol Fermi sheets at 295 K, with their orbits in a magnetic field, in our DFT code (10 atoms): 186 s on 16 vCPUs (Intel Xeon).", "LAK Fermi sheets at 295 K, with their orbits in a magnetic field, in our DFT code (10 atoms): 113 s on 16 vCPUs (Intel Xeon).", "HSE06 Fermi sheets at 295 K, with their orbits in a magnetic field, in our DFT code (10 atoms): 224 s on 16 vCPUs (Intel Xeon).", "r²SCAN with spin–orbit coupling Fermi sheets at 295 K, with their orbits in a magnetic field, in our DFT code, in which at least one calculation stopped for want of memory: 192 s on 16 vCPUs (AMD EPYC).", "r²SCAN with spin–orbit coupling Fermi sheets at 295 K, with their orbits in a magnetic field, in our DFT code (10 atoms): 96 s on 16 vCPUs (AMD EPYC 9755).", "r²SCAN with spin–orbit coupling Fermi sheets at 295 K, for the sum over their triangles, in our DFT code (10 atoms): 134 s on 16 vCPUs (Intel Xeon)."]}